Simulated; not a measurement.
{"formula": "BP", "crystal": "BP", "space_group": "F-43m", "property": "how much a point defect lowers the lattice thermal conductivity", "of": {"defect": "As between the atoms", "charge": -1, "unpaired_electrons": 0, "masses_amu": {"As": 74.9}, "1e20_per_cm3_as_percent_of_the_atoms": 0.12}, "series": ["Defects between the atoms in BP, at a charge of −1, as scatterers of heat", "As between the atoms in BP, at each charge, as a scatterer of heat", "As between the atoms in different crystals, at a charge of −1, as a scatterer of heat"], "method": {"programs": "VASP 6.6.1 for the forces, phono3py 4.13 for three-phonon scattering and the Boltzmann equation, FourPhonon 1.3 for four-phonon scattering, and our own scripts for the sum over the three lowest branches, isotope scattering (by Tamura's formula), relaxations, force constants and T-matrix", "steps": ["The defect's spin and starting structure were taken from a separate search of ours in VASP, among several structures. ", "It was relaxed in r²SCAN in supercells of 64 and 216 sites, and from r²SCAN's structure in HSE06 and in PBEsol in 64, each at that method's own lattice constants, in a uniform background charge. Since one k-point can distort a defect in the small supercell, r²SCAN relaxed it there with 4 symmetric ones, and the force that one alone then leaves was taken out of the other two methods' relaxations. Its distances and stretching constants are given for the large supercell in r²SCAN, and for the small one in the other two.", "In each of those, force constants were calculated for the guest and its first neighbours, and for any far-moved or spin-bearing atoms and their neighbours, by moves of ±0.02 Å, with symmetry used for equivalent atoms. In r²SCAN's small supercell that was done for the nearest 17 atoms, out to about the second neighbours, and every method takes the outer ones' part from there. HSE06 and PBEsol take the change from the small supercell to the large one from r²SCAN. Further out, to about 9 Å, the change in the force constants comes from the defect's strain and the pure crystal's third-order constants.", "Each phonon's rate of scattering is the T-matrix's, which holds to all orders for one defect in an endless crystal (after Mingo and others, 2010). It's averaged over the defect's orientations, multiplied by the concentration, and added to the phonon's other rates. A rate that is given for a frequency is a weighted mean over the phonons within about 12% of it, each scaled to it as the fourth power (or within about 20% and as the square, for the pure crystal's). So near a sharp resonance it can be far from the rate at that very frequency. Mass and bonds interfere, so their separate parts don't add up to the whole. A resonance here is a frequency at which one scattering channel's phase shift rises through an odd multiple of π/2, where that channel scatters as strongly as it can. It may be sharp or very broad, and is counted only if the shift goes on by at least 0.1π before it falls back. The shifts are found with the crystal's spectrum smoothed over about 0.2% of its highest frequency, so a resonance that needs a sharper feature of that spectrum, such as a flat band's edge, isn't counted. In 200 tests on coarser grids of frequencies and wavevectors, 96% gave the same result within 3%. In the others the lowest resonance moved by up to 60%, or was found on only one grid.", "The pure crystal was relaxed in each method, at 0 K and with no thermal expansion. HSE06's was relaxed in r²SCAN with the hybrid's change in the forces and stress added, as found in a supercell of 64 atoms.", "Its harmonic force constants come from moving each atom by ±0.02 Å, in r²SCAN in a supercell of 216 atoms. HSE06's and PBEsol's are those, plus the method's own difference from r²SCAN in 64 atoms. Each supercell has one k-point, away from Γ, and a cutoff of 420 eV. The dipoles' long-range part has VASP's Born charges in PBEsol, and the electronic permittivity in r²SCAN from our DFT code.", "Its third- and fourth-order constants were fitted to the forces in small, randomly shaken supercells, in r²SCAN and in PBEsol. HSE06 has no fit of its own. It takes r²SCAN's, with the third order multiplied by 1.04, the ratio of the two methods' cubic forces in one shaken supercell.", "The conductivity is the lattice's alone, with three-phonon, four-phonon and natural isotope scattering, and is a mean over directions unless one is named. Relaxation times were summed over a mesh of 29,791 wavevectors, except in the three lowest branches, which our own script summed over 6,000 distinct ones that crowd towards Γ. There the three- and four-phonon rates are interpolated, with the three-phonon ones near Γ calculated on meshes two and four times as fine. For longer waves than were calculated, both are taken to fall as the square of the frequency. What the full solution of the Boltzmann equation adds to the relaxation times' result was taken from a mesh of 9,261 wavevectors, and the tunnelling between branches was added."], "known_error": "This method missed our pass mark against measurements at 300 K. For 11 impurities that give few free carriers, r²SCAN's added thermal resistivity is typically off by a factor of 1.6, either way, where the mark was 1.5. The worst three are off by 2.5 to 3, and the conductivity itself typically by 22%. Of 21 pairs of their samples that differ clearly, 15 are in the right order. A twelfth impurity gave no result. No interstitial is in that check. It's much worse for dopants that give free carriers. For five in Si, 3C-SiC and GaN, the measured added resistivity is typically four times r²SCAN's, and can be far more, probably because the carriers' own scattering is left out. So these values aren't those of a crystal with that many free carriers. The change in the force constants is cut off beyond the nearest atoms, in every method alike. Against r²SCAN's own forces for a frozen sound wave, on ten dopants, that put the bonds' part of the scattering off by about 10% in the middle of the acoustic band, and by a typical factor of 1.5 (2.7 at worst) at the lowest frequencies tested, either way. Against published calculations of 12 defects, r²SCAN's added resistivity is within 40% for nine. For three shallow dopants it's about two to four times smaller than theirs, which we haven't explained."}, "structure": {"host": {"sites_in_r²SCAN": [["B", "4a", 0.0, 0.0, 0.0], ["P", "4c", 0.25, 0.25, 0.25]], "starting_structure": "a measured one from the Crystallography Open Database"}, "the_guest's_place_in_r²SCAN_as_fractions_of_the_cell": [0.045, 0.817, 0.675], "nearby_atoms_in_r²SCAN_in_Å_from_the_guest_with_x_along_a_and_y_in_the_plane_of_a_and_b": [["As", 0.0, 0.0, 0.0], ["B", -0.47, -1.63, -0.94], ["B", -0.55, 0.97, 1.65], ["P", 1.94, 0.03, 0.72], ["P", -1.46, -0.35, -2.03], ["P", -1.49, 2.07, 0.38], ["B", 2.4, 0.93, -0.9], ["B", -2.53, 0.84, -0.81], ["P", 0.94, 1.9, -1.87], ["P", -1.43, -2.64, 0.33], ["P", -1.45, -0.3, 2.68], ["B", -0.21, 0.8, -3.05], ["B", -0.22, 3.08, -0.76], ["B", 2.32, -1.57, 1.57], ["B", -2.52, -1.45, 1.48], ["P", 0.92, 1.91, 2.56], ["P", 0.91, -2.57, -1.92]]}, "notes": {"on all the methods": ["These values are for this defect alone, spread at random, with no clusters or precipitates. The higher concentrations may be far more than the crystal can dissolve.", "A charged defect comes with free carriers or with other defects that balance its charge, and their own scattering is left out, as is any heat that carriers conduct. For a shallow dopant, the free carriers can scatter more than the dopant does.", "Spin–orbit coupling is left out.", "In r²SCAN, the added resistivity at 1e20 per cm³ changes by 0.33% without the finest mesh of wavevectors, by relaxation times, and by 1.5% if the second neighbours' own force constants come from the strain alone.", "In the small supercell, one k-point leaves a force of up to 0.23 eV/Å in r²SCAN on the structure that was relaxed with several. So the defect feels its periodic images strongly there, and the other methods' differences from r²SCAN are less sure.", "The pure crystal's own force constants and scattering rates were calculated once beforehand, in 77 core-hours, which the runs below leave out.", "VASP prints its BRMIX warning once in a charged cell's first, rough run, since that starts from neutral atoms' density. That one is harmless."]}, "run_times": ["r²SCAN relaxation in VASP (65 atoms): 243 s on 32 vCPUs (Intel Xeon).", "r²SCAN relaxation in VASP, 2 runs (65 to 217 atoms): 35 to 1,198 s each on 16 vCPUs (AMD EPYC, Intel Xeon).", "r²SCAN force constants in VASP, 16 runs (65 to 217 atoms): 771 to 1,797 s each on 16 vCPUs (AMD EPYC, Intel Xeon).", "the change in the force constants, and the supercell's stability, 4 runs: 2 to 3 s each on 4 vCPUs (AMD EPYC, Intel Xeon).", "the T-matrix, and the Boltzmann equation in phono3py, 3 runs: 262 to 392 s each on 16 vCPUs (AMD EPYC, Intel Xeon).", "the scattering's phase shifts, for any resonances, 3 runs: 56 to 69 s each on 16 vCPUs (AMD EPYC).", "HSE06 relaxation in VASP (65 atoms): 185 s on 16 vCPUs (AMD EPYC).", "HSE06 force constants in VASP, 2 runs (65 atoms): 726 to 2,314 s each on 16 vCPUs (Intel Xeon).", "PBEsol relaxation in VASP (65 atoms): 44 s on 16 vCPUs (Intel Xeon).", "PBEsol force constants in VASP (65 atoms): 382 s on 16 vCPUs (Intel Xeon)."]}